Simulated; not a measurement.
{"material": "Al(111) on Li₂O(111) (antifluorite structure)", "family": "metal films on ceramics with which they would react", "design": {"metal": "Al(111)", "substrate": "Li2O(111)"}, "interface": "Al(111) on Li₂O(111) (antifluorite structure)", "metal_structure": "fcc", "model": "A clean film on a clean face, at 0 K. It is strained to a common cell with at least six of its atoms to a layer, and never to a smaller one or a multiple of that, even where the two lattices match, so it usually meets the face at many different sites. The work of adhesion is the work to part them, or twice the metal's surface energy if that is less. The contact angle follows from it by the Young–Dupré equation.", "method": "r²SCAN+rVV10 with PAW at 450 eV, in the DFT code. The learned potential PET-MAD searched for the face's reconstruction and the film's placing, and DFT relaxed the lowest that it found, with the ceramic's lower half held and the film's outer layers rigid. There is no dipole correction. Each material's crystal and surface energy, and an insulator's band edges, were calculated once beforehand, and aren't among this design's timed runs.", "check_against_measurements": {"summary": "This method failed its check. On 45 pairs that would react, changes in the work of adhesion were 1.3 J/m² from those of liquid drops, mostly read at second hand, where 0.45 was allowed and predicting none gives 0.94. Under half of the large changes had the right sign. The drops' works were divided by 0.78, for temperature. A real drop lies on the products of its reaction, while this film lies on the unreacted crystal. The angle was not scored, and the height and any barrier are unchecked.", "properties": {}}, "work_of_adhesion_J_per_m2": 0.4, "work_to_part_J_per_m2": 0.4, "work_to_part_before_sides_relax_J_per_m2": 0.41, "work_to_part_by_PET_MAD_J_per_m2": 0.19, "contact_angle_degrees": 128, "metal_surface_energy_J_per_m2": 1.03, "ceramic_surface_energy_mean_of_both_faces_J_per_m2": 0.76, "first_layer_above_highest_ceramic_atom_angstrom": 2.86, "first_layer_to_nearest_ceramic_atom": {"Al–Li": {"least_angstrom": 2.99, "mean_angstrom": 3.12}, "Al–O": {"least_angstrom": 3.45, "mean_angstrom": 3.71}}, "in_the_top_angstrom_of_a_cell_of_the_bare_face": "1 Li and 1 O", "area_angstrom2": 63.1, "film_principal_strains": [0.0085, 0.0085], "angle_as_laid_between_film_shortest_in_plane_bond_and_face_shortest_repeat_degrees": 19.1, "k_mesh": [4, 4, 1], "electron_barrier_with_HSE06_edges_eV": 4.9, "ceramic_HSE06_gap_on_its_mesh_eV": 6.67, "barrier_range_over_the_middle_atoms_eV": 0.1, "barrier_definition": "The bulk's HSE06 conduction edge, lined up on the electrostatic potential at the slab's middle atoms, less the slab's r²SCAN+rVV10 Fermi level. The range is the span of those atoms' line-ups. That span is between single sites of a thin, relaxed slab, and isn't the mean's error. In 173 test designs the innermost atoms alone moved the mean by at most about 0.25 eV.", "bulk_HSE06_and_r2SCAN_edges_seconds_on_16_CPUs": 6, "structure_relaxed_by_PET_MAD": {"cell_angstrom": [[-1.613, 8.381, 0.0], [-6.452, -5.587, 0.0], [0.0, 0.0, 29.994]], "elements": ["Li", "Li", "Li", "Li", "Li", "Li", "Li", "O", "O", "O", "O", "O", "O", "O", "Li", "Li", "Li", "Li", "Li", "Li", "Li", "Li", "Li", "Li", "Li", "Li", "Li", "Li", "O", "O", "O", "O", "O", "O", "O", "Li", "Li", "Li", "Li", "Li", "Li", "Li", "Li", "Li", "Li", "Li", "Li", "Li", "Li", "O", "O", "O", "O", "O", "O", "O", "Li", "Li", "Li", "Li", "Li", "Li", "Li", "Li", "Li", "Li", "Li", "Li", "Li", "Li", "O", "O", "O", "O", "O", "O", "O", "Li", "Li", "Li", "Li", "Li", "Li", "Li", "Al", "Al", "Al", "Al", "Al", "Al", "Al", "Al", "Al", "Al", "Al", "Al", "Al", "Al", "Al", "Al", "Al", "Al", "Al", "Al", "Al", "Al", "Al", "Al", "Al", "Al", "Al", "Al", "Al", "Al", "Al", "Al", "Al", "Al", "Al", "Al"], "positions_angstrom": [[-3.231, 1.859, 5.5], [-1.618, 4.652, 5.5], [-6.456, 1.859, 5.5], [-1.618, -0.935, 5.5], [-6.456, -3.728, 5.5], [-4.844, -0.935, 5.5], [-4.844, 4.652, 5.5], [-4.842, 0.928, 6.133], [-3.229, 3.721, 6.133], [-1.616, 6.515, 6.133], [-3.229, -1.866, 6.133], [-1.616, 0.928, 6.133], [-6.455, -1.866, 6.133], [-6.455, 3.721, 6.133], [-6.456, -0.002, 6.797], [-4.843, 2.791, 6.797], [-3.23, 5.585, 6.797], [-4.843, -2.796, 6.797], [-3.23, -0.002, 6.797], [-1.618, 2.791, 6.797], [-0.005, -0.002, 6.797], [-4.839, 0.929, 8.118], [-3.226, 3.723, 8.118], [-1.613, 6.516, 8.118], [-3.226, -1.864, 8.118], [-1.613, 0.929, 8.118], [-6.452, -1.864, 8.118], [-6.452, 3.723, 8.118], [-6.45, 0.0, 8.782], [-4.837, 2.794, 8.782], [-3.224, 5.588, 8.782], [-4.837, -2.793, 8.782], [-3.224, 0.0, 8.782], [-1.611, 2.794, 8.782], [-8.062, 2.794, 8.782], [-3.226, 1.862, 9.442], [-1.613, 4.656, 9.442], [-6.452, 1.862, 9.442], [-1.613, -0.931, 9.442], [-6.452, -3.725, 9.442], [-4.839, -0.931, 9.442], [-4.839, 4.656, 9.442], [-6.452, -0.001, 10.764], [-4.84, 2.793, 10.764], [-3.224, 5.59, 10.765], [-4.837, -2.795, 10.765], [-3.226, 0.001, 10.765], [-1.612, 2.793, 10.765], [0.002, 0.001, 10.762], [-3.223, 1.863, 11.42], [-1.61, 4.657, 11.419], [-6.45, 1.864, 11.423], [-1.609, -0.929, 11.42], [-6.446, -3.726, 11.423], [-4.836, -0.931, 11.42], [-4.837, 4.655, 11.422], [-4.844, 0.933, 12.087], [-3.226, 3.725, 12.078], [-1.612, 6.524, 12.086], [-3.224, -1.861, 12.086], [-1.608, 0.931, 12.084], [-6.448, -1.865, 12.084], [-6.451, 3.722, 12.089], [-3.224, 1.868, 13.414], [-1.614, 4.65, 13.414], [-6.452, 1.863, 13.444], [-1.613, -0.926, 13.428], [-6.454, -3.722, 13.434], [-4.839, -0.931, 13.422], [-4.826, 4.656, 13.426], [-4.842, 0.93, 14.065], [-3.22, 3.724, 14.055], [-1.618, 6.524, 14.069], [-3.218, -1.859, 14.061], [-1.608, 0.939, 14.064], [-6.448, -1.863, 14.059], [-6.443, 3.719, 14.09], [-6.47, -0.017, 14.727], [-4.825, 2.791, 14.74], [-3.212, 5.591, 14.728], [-4.816, -2.798, 14.725], [-3.233, 0.02, 14.721], [-1.618, 2.8, 14.734], [-6.459, -5.581, 14.754], [-10.666, -0.465, 17.599], [-6.35, 3.3, 17.469], [-11.677, 5.142, 17.591], [-8.467, 1.379, 17.514], [-7.356, 8.905, 17.605], [-11.151, 2.31, 17.665], [-9.552, 7.014, 17.592], [-6.901, 6.105, 17.642], [-9.031, 4.185, 17.539], [-11.707, 0.783, 19.92], [-7.408, 4.506, 19.883], [-11.177, -2.005, 19.891], [-9.538, 2.649, 19.896], [-6.866, 1.734, 19.874], [-12.238, 3.592, 19.914], [-9.014, -0.136, 19.898], [-7.947, 7.32, 19.914], [-10.088, 5.446, 19.904], [-6.326, 7.623, 22.19], [-8.477, 5.76, 22.19], [-5.789, 4.829, 22.19], [-10.627, 3.898, 22.19], [-7.939, 2.967, 22.19], [-5.251, 2.036, 22.19], [-10.09, 1.104, 22.19], [-7.402, 0.173, 22.19], [-9.552, -1.689, 22.19], [-10.627, -0.448, 24.494], [-6.326, 3.277, 24.494], [-11.702, 5.14, 24.494], [-8.477, 1.415, 24.494], [-7.402, 8.864, 24.494], [-11.165, 2.346, 24.494], [-9.552, 7.002, 24.494], [-6.864, 6.071, 24.494], [-9.014, 4.208, 24.494]]}, "structure_relaxed_by_DFT": {"cell_angstrom": [[-1.613, 8.381, 0.0], [-6.452, -5.587, 0.0], [0.0, 0.0, 29.994]], "elements": ["Li", "Li", "Li", "Li", "Li", "Li", "Li", "O", "O", "O", "O", "O", "O", "O", "Li", "Li", "Li", "Li", "Li", "Li", "Li", "Li", "Li", "Li", "Li", "Li", "Li", "Li", "O", "O", "O", "O", "O", "O", "O", "Li", "Li", "Li", "Li", "Li", "Li", "Li", "Li", "Li", "Li", "Li", "Li", "Li", "Li", "O", "O", "O", "O", "O", "O", "O", "Li", "Li", "Li", "Li", "Li", "Li", "Li", "Li", "Li", "Li", "Li", "Li", "Li", "Li", "O", "O", "O", "O", "O", "O", "O", "Li", "Li", "Li", "Li", "Li", "Li", "Li", "Al", "Al", "Al", "Al", "Al", "Al", "Al", "Al", "Al", "Al", "Al", "Al", "Al", "Al", "Al", "Al", "Al", "Al", "Al", "Al", "Al", "Al", "Al", "Al", "Al", "Al", "Al", "Al", "Al", "Al", "Al", "Al", "Al", "Al", "Al", "Al"], "positions_angstrom": [[-3.231, 1.859, 5.5], [-1.618, 4.652, 5.5], [-6.456, 1.859, 5.5], [-1.618, -0.935, 5.5], [-6.456, -3.728, 5.5], [-4.844, -0.935, 5.5], [-4.844, 4.652, 5.5], [-4.842, 0.928, 6.133], [-3.229, 3.721, 6.133], [-1.616, 6.515, 6.133], [-3.229, -1.866, 6.133], [-1.616, 0.928, 6.133], [-6.455, -1.866, 6.133], [-6.455, 3.721, 6.133], [-6.456, -0.002, 6.797], [-4.843, 2.791, 6.797], [-3.23, 5.585, 6.797], [-4.843, -2.796, 6.797], [-3.23, -0.002, 6.797], [-1.618, 2.791, 6.797], [-0.005, -0.002, 6.797], [-4.839, 0.929, 8.118], [-3.226, 3.723, 8.118], [-1.613, 6.516, 8.118], [-3.226, -1.864, 8.118], [-1.613, 0.929, 8.118], [-6.452, -1.864, 8.118], [-6.452, 3.723, 8.118], [-6.45, 0.0, 8.782], [-4.837, 2.794, 8.782], [-3.224, 5.588, 8.782], [-4.837, -2.793, 8.782], [-3.224, 0.0, 8.782], [-1.611, 2.794, 8.782], [-8.062, 2.794, 8.782], [-3.226, 1.862, 9.442], [-1.613, 4.656, 9.442], [-6.452, 1.862, 9.442], [-1.613, -0.931, 9.442], [-6.452, -3.725, 9.442], [-4.839, -0.931, 9.442], [-4.839, 4.656, 9.442], [-6.452, 0.0, 10.758], [-4.839, 2.793, 10.758], [-3.225, 5.588, 10.758], [-4.837, -2.794, 10.758], [-3.225, 0.0, 10.758], [-1.612, 2.793, 10.757], [0.001, 0.0, 10.758], [-3.225, 1.862, 11.423], [-1.613, 4.657, 11.424], [-6.453, 1.863, 11.428], [-1.611, -0.93, 11.425], [-6.449, -3.726, 11.426], [-4.839, -0.931, 11.421], [-4.839, 4.654, 11.424], [-4.84, 0.93, 12.074], [-3.226, 3.725, 12.069], [-1.614, 6.521, 12.076], [-3.225, -1.862, 12.074], [-1.61, 0.932, 12.074], [-6.45, -1.863, 12.073], [-6.451, 3.723, 12.077], [-3.226, 1.869, 13.4], [-1.616, 4.65, 13.4], [-6.452, 1.86, 13.413], [-1.613, -0.928, 13.408], [-6.452, -3.721, 13.41], [-4.841, -0.933, 13.403], [-4.829, 4.654, 13.405], [-4.843, 0.929, 14.057], [-3.225, 3.724, 14.056], [-1.618, 6.522, 14.072], [-3.223, -1.861, 14.052], [-1.61, 0.938, 14.066], [-6.451, -1.864, 14.055], [-6.447, 3.72, 14.081], [-6.463, -0.014, 14.708], [-4.836, 2.788, 14.717], [-3.22, 5.593, 14.712], [-4.821, -2.798, 14.705], [-3.234, 0.011, 14.696], [-1.615, 2.796, 14.717], [-6.452, -5.58, 14.724], [-10.646, -0.458, 17.602], [-6.34, 3.293, 17.5], [-11.69, 5.137, 17.589], [-8.466, 1.387, 17.52], [-7.372, 8.882, 17.604], [-11.162, 2.317, 17.645], [-9.55, 7.006, 17.585], [-6.89, 6.084, 17.632], [-9.032, 4.187, 17.541], [-11.706, 0.783, 19.915], [-7.408, 4.504, 19.886], [-11.176, -2.006, 19.893], [-9.541, 2.647, 19.891], [-6.87, 1.729, 19.878], [-12.24, 3.59, 19.91], [-9.014, -0.14, 19.896], [-7.947, 7.314, 19.909], [-10.088, 5.444, 19.898], [-6.326, 7.626, 22.171], [-8.477, 5.764, 22.171], [-5.788, 4.832, 22.171], [-10.627, 3.901, 22.171], [-7.939, 2.97, 22.171], [-5.251, 2.039, 22.171], [-10.09, 1.108, 22.171], [-7.401, 0.176, 22.171], [-9.552, -1.686, 22.171], [-10.627, -0.444, 24.475], [-6.326, 3.28, 24.475], [-11.702, 5.143, 24.475], [-8.477, 1.418, 24.475], [-7.401, 8.868, 24.475], [-11.165, 2.349, 24.475], [-9.552, 7.005, 24.475], [-6.864, 6.074, 24.475], [-9.014, 4.212, 24.475]]}, "notes_on_the_results": {"warnings": ["By PET-MAD's energies of known phases, these two would react, by 0.10 eV an atom. This is their contact before any new phase has grown."]}, "run_times": ["search of a film's placings with PET-MAD (120 atoms): 61 s on 16 vCPUs (AMD EPYC).", "r²SCAN+rVV10 relaxation of a slab, 5 runs (36 to 120 atoms): 21 to 114 s each on 16 vCPUs (AMD EPYC).", "r²SCAN+rVV10 levels of a slab (120 atoms): 58 s on 16 vCPUs (AMD EPYC)."]}